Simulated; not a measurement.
{"formula": "Sr5In2Bi", "space_group": "I4/mcm", "property": "relaxed structure and formation energy", "method": {"name": "r²SCAN", "program": "dft", "known_error": "On alloys and other crystals with few anions or none in our tests, it missed measured formation enthalpies by 0.05 eV per atom and volumes by 1.5% on average. Its competing phases and elements may have used any of our builds. Put on one zero, their energies agreed within 0.13 meV per atom in nine of ten, but about one magnetic run in fifty ended in another state."}, "notes": ["A learned potential took the relaxation's first steps, and DFT finished it. No distortion of lower symmetry was looked for, except any that an order of spins or orbitals brings, so the crystal may be unstable against one.", "The hull is built from a list of measured and predicted phases of these elements, in the same method. Most of those were relaxed by a learned potential and then loosely by DFT, which in a few left the potential's cell as it was.", "Without spin–orbit coupling, which lowers free atoms of Tl, Pb, Bi and Po, the cohesive energy is too high.", "The states at the Fermi level are averaged over about 0.1 eV.", "A label such as Sr1 counts that element's sites, in the structure's order.", "The formation energy is relative to fcc Sr (ferromagnetic in r²SCAN, unlike the real metal; the moments lower that metal by about 8 meV per Sr atom), tetragonal In and rhombohedral Bi.", "Our list of phases has no other structure of this formula, so none was compared."], "caution": "Some of these results are doubtful; see the notes after them.", "values": {"formation_energy_eV_per_atom": -0.653, "energy_above_hull_meV_per_atom": 18, "cohesive_energy_eV_per_atom": 2.66, "band_gap_eV": 0.0, "states_at_fermi_level_per_eV_per_atom": 0.42, "unenhanced_sommerfeld_coefficient_mJ_per_K2_per_mol_of_atoms": 0.99, "density_g_per_cm3": 4.7, "volume_Å3_per_atom": 38.71, "magnetic_order": "ferromagnetic", "kind_of_order_is_decided_in_this_method": false, "net_moment_μB_per_formula_unit": 2.22, "formation_energy_with_spin_orbit_eV_per_atom": -0.647, "band_gap_with_spin_orbit_eV": 0.0, "states_at_fermi_level_with_spin_orbit_per_eV_per_atom": 0.45, "dimensions_of_bonding": 3, "is_polar": false, "nearest_neighbours_Å": {"In–In": 2.93, "Sr–In": 3.45, "Sr–Bi": 3.7}, "neighbours": {"Sr1": "4 In at 3.56 Å, 2 Bi at 3.92 Å and 8 Sr at 3.97 Å", "Sr2": "3 In (2 at 3.45 and 1 at 3.46 Å), 2 Bi at 3.70 Å and 11 Sr at 3.89 to 4.65 Å", "In": "1 In at 2.93 Å and 8 Sr (4 at 3.45, 2 at 3.46 and 2 at 3.56 Å)", "Bi": "10 Sr (8 at 3.70 and 2 at 3.92 Å)"}, "lowest_mixture_of_other_formulas": [{"formula": "Sr3In2", "space_group": "C2/c", "share_of_atoms": 0.525, "formation_energy_eV_per_atom": -0.484, "structure_is_by_analogy": true}, {"formula": "Sr5Bi3", "space_group": "P6_3/mcm", "share_of_atoms": 0.333, "formation_energy_eV_per_atom": -1.086, "structure_is_from": "the Materials Project"}, {"formula": "Sr28In11", "space_group": "Imm2", "share_of_atoms": 0.141, "formation_energy_eV_per_atom": -0.388, "structure_is_from": "the Materials Project"}], "energy_above_that_mixture_meV_per_atom": 18}, "structure": {"cell": {"a": 8.888, "c": 15.68}, "sites": [["Sr", "4c", 0, 0, 0], ["Sr", "16l", 0.1735, 0.6735, 0.1422], ["In", "8h", 0.3834, 0.8834, 0], ["Bi", "4a", 0, 0, 0.25]], "relaxed_in": "r²SCAN", "before_relaxation": {"source": "a calculated one from the Alexandria database", "space_group": "I4/mcm", "cell": {"a": 8.839, "c": 15.986}, "sites": [["Sr", "4c", 0, 0, 0], ["Sr", "16l", 0.171, 0.671, 0.1443], ["In", "8h", 0.3803, 0.8803, 0], ["Bi", "4a", 0, 0, 0.25]]}}, "notes_on_the_results": {"notes": ["The values with spin–orbit coupling rest on a further run, with no atom moved and the spins started along c. All the others leave it out. The coupling's change in the states at the Fermi level is only rough, above all near a band's edge, since its tetrahedra aren't corrected for the bands' curvature.", "The relaxed crystal is itself among the listed phases, one from Alexandria.", "The magnetic order is undecided, since the lowest states are too close to rank with confidence. DFT often gives a metal weak moments that the real one lacks, so this one's may not be real."]}, "run_times": {"relaxation_and_ground_state": ["The learned potential PET-MAD, first guess at the structure, which DFT may not use (16 atoms): 17 s on 4 vCPUs (AMD EPYC).", "r²SCAN single point, 3 runs (16 atoms): from 14 s (75 k-points, light settings) to 34 s (4×4×4 k-mesh, spin-polarised, light settings) on 4 vCPUs (AMD EPYC), summing to 73 s.", "r²SCAN single point, 7 runs (spin-polarised, light settings): from 10 s (16 atoms, 75 k-points) to 40 s (32 atoms, 32 k-points) on 16 vCPUs, summing to 2.6 min.", "r²SCAN relaxation, 7 runs (16 atoms): from 12 s (144 k-points, 2 steps) to 29 s (144 k-points, spin-polarised, 3 steps) on 16 vCPUs (AMD EPYC), summing to 2.4 min.", "r²SCAN single point with band energies (16 atoms, 144 k-points, bands at 61 k-points, spin-polarised): 36 s on 16 vCPUs (AMD EPYC).", "r²SCAN single point with density of states (16 atoms, 32 k-points, 256-point k-mesh for the density of states, spin-polarised): 24 s on 16 vCPUs (AMD EPYC).", "r²SCAN+SOC single point with density of states (16 atoms, 32 k-points, 256-point k-mesh for the density of states): 65 s on 16 vCPUs (AMD EPYC).", "Together these used 2.0 vCPU-hours."]}}